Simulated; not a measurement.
{"formula": "MgIn2S4", "space_group": "Imma", "property": "relaxed structure and ground state", "method": {"name": "PBEsol", "program": "dft", "in_general": "The crystal is relaxed with density functional theory in a plane-wave PAW code, using PBEsol, a GGA functional, with spin. DFT starts from a learned potential's guess (PET-MAD or PET-OMat) where that lies near the starting structure, and from the starting structure too where the guess goes far. A few collinear magnetic orders are tried wherever a moment survives, and the relaxation keeps the starting symmetry unless such an order lowers it. All this is at 0 K, for perfectly ordered crystals, without zero-point energy, spin–orbit coupling, a Hubbard U or long-range dispersion forces.", "caveats": ["The real crystal is a cubic spinel that is mostly inverse, with Mg and In mixed on the octahedral sites. This is an ordered model of the wholly inverse one, in Imma, whose a and b axes lie at 45° to the cube's."]}, "values": {"volume_Å3_per_atom": 21.95, "density_g_per_cm3": 4.13, "formation_energy_eV_per_atom": -0.852, "band_gap_eV": 0.99, "least_direct_gap_eV": 0.99, "magnetic_order": "none"}, "structure": {"cell": {"a": 7.623, "b": 7.545, "c": 10.684}, "sites": [["Mg", "4a", 0, 0, 0], ["In", "4c", 0.25, 0.25, 0.25], ["In", "4e", 0, 0.25, 0.6152], ["S", "8h", 0, 0.0123, 0.2412], ["S", "8i", 0.2274, 0.25, 0.0083]], "relaxed_in": "PBEsol", "starting_structure": "a guess, made by putting its elements into the structure of NiFe2O4 from the Materials Project", "before_relaxation": {"space_group": "Imma", "cell": {"a": 7.584, "b": 7.587, "c": 10.657}, "sites": [["Mg", "4a", 0, 0, 0], ["In", "4c", 0.25, 0.25, 0.25], ["In", "4e", 0, 0.25, 0.6225], ["S", "8h", 0, 0.0135, 0.2477], ["S", "8i", 0.2404, 0.25, 0.0084]]}}, "notes_on_the_results": {"notes": ["Relaxed MgIn₂S₄: space group Imma, 14 atoms in the primitive cell, 21.95 Å³ per atom, 4.13 g/cm³", "Neighbours: Mg has 6 S (4 at 2.56 and 2 at 2.58 Å) [MgS₆ octahedron, angles 85 to 95°]. In1 has 6 S (2 at 2.59 and 4 at 2.62 Å) [InS₆ octahedron, angles 85 to 95°]. In2 has 4 S (2 at 2.46 and 2 at 2.50 Å) [InS₄ tetrahedron, angles 104 to 115°]. S1 has 3 In (1 at 2.50 and 2 at 2.62 Å) and 1 Mg at 2.58 Å. S2 has 2 In at 2.46 and 2.59 Å and 2 Mg at 2.56 Å. The shortest Mg–Mg distance is 3.77 Å, Mg–In 3.78 Å and In–In 3.81 Å.", "Formation energy: −0.852 eV per atom, from hcp Mg (space group P6_3/mmc), tetragonal In (space group I4/mmm) and orthorhombic S₈ (space group Fddd).", "Magnetism: no moments survive from a start with parallel spins.", "Band gap (PBEsol): 0.99 eV, direct, at Γ. The valence bands are as high at a point near k = (0.23, 0.28, 0.51), to within 0.01 eV. Here k is in the reciprocal axes of the conventional cell."]}, "run_times": {"this_calculation": ["The learned potential PET-MAD, first guess at the structure, which DFT may not use (14 atoms): 12 s on 4 vCPUs (Intel Xeon).", "PBEsol single point, 2 runs (14 atoms): 7 s (3×3×3 k-mesh, spin-polarised) and 9 s (5×5×5 k-mesh) on 4 vCPUs (AMD EPYC).", "PBEsol relaxation (14 atoms, 72 k-points, 5 steps): 13 s on 4 vCPUs (AMD EPYC).", "PBEsol single point with band energies (14 atoms, 72 k-points, bands at 92 k-points): 8 s on 16 vCPUs (AMD EPYC).", "PBEsol single point with band energies, 2 runs (14 atoms, 72 k-points): 9 s (bands at 33 k-points) and 9 s (bands at 30 k-points) on 4 vCPUs (AMD EPYC).", "Together these used 6.1 vCPU-minutes."]}}